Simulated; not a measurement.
{"formula": "ScAuSn", "space_group": "F-43m", "property": "point defect", "of": {"defect": "Au on Sc's site"}, "method": {"name": "HSE06 supercell at one k-point, with the atoms held where r²SCAN left them after a search in PBEsol, and corrected for its size", "program": "VASP 6.6.1, with our DFT code for the band gap and the permittivities, our DFT code for the step to the valence-band top, and pydefect 0.10.1 for the correction", "known_error": "This sort of defect wasn't checked systematically, but donors' levels deeper than 0.1 eV were 0.3 eV from measured ones on average, and anion vacancies' 0.5 eV. Any check of this hybrid's levels against measurement, here or in the notes, used r²SCAN's step from the supercell's highest filled level to the valence-band top. None was repeated with the hybrid's own step, which is used here. That step is calculated in our DFT code, and is taken to be the same in VASP."}, "notes": ["Where Au has a partly filled d or f shell, its levels are less sure, since its structures and spins come from semilocal functionals, and a hybrid too can misplace such a shell.", "Each charge's spin was chosen at a k-point that splits degenerate levels, and in PBEsol unless another came close there, so a higher one may be the true one. Only the nearest neighbours are listed, so longer bonds may be left out.", "A shallow level's depth isn't the hybrid's own, since the model takes its mass and permittivity from the study in r²SCAN.", "The remaining notes are on the crystal's structure and ground state.", "In an intermetallic compound, boride, carbide or silicide of a transition metal, the gap in r²SCAN can be too wide as well as too narrow.", "With spin–orbit coupling a gap in r²SCAN is usually too narrow, so it needn't be nearer the real one than the gap without."], "values": {"host_band_gap_eV": 0.31, "stable_charges": [0, -1, -2], "transition_levels": [{"charges": "0/-1", "above_valence_band_eV": 0.03, "below_conduction_band_eV": 0.28, "kind": "shallow acceptor"}, {"charges": "-1/-2", "above_valence_band_eV": 0.11, "below_conduction_band_eV": 0.2, "kind": "shallow acceptor"}]}, "structure": {"cell": {"a": 6.464}, "sites": [["Sc", "4a", 0, 0, 0], ["Au", "4c", 0.25, 0.25, 0.25], ["Sn", "4b", 0.5, 0.5, 0.5]], "relaxed_in": "r²SCAN", "starting_structure": "a measured one from the Crystallography Open Database"}, "ground_state": {"method": "r²SCAN", "program": "our DFT code", "energy_above_hull_meV_per_atom": 0, "magnetic_order": "none"}, "notes_on_the_results": {"notes": ["Charges from +2 to −4 were calculated, in a supercell of 48 atoms whose images lie 11.2 Å apart. There, at one mean-value k-point, away from Γ, VASP relaxed 26 defect structures with PBEsol, and then, with r²SCAN, the best at each charge that the defect held. A relaxation stops, often at its first step in the second functional, once it is predicted to gain under 4 meV more in the first or 8 meV in the second, and that gain is counted. One that runs out of steps may have up to 50 meV left. The size correction (after Kumagai and Oba) uses a static permittivity of 19.9.", "VASP then ran HSE06 on four of the defect's structures and on the perfect cell, with the atoms held. Those are the states that were stable in r²SCAN or might become so, with any other spin that lay lowest in PBEsol but that neither of the two could hold, and the hybrid hasn't tested any other charge. The valence-band top is the perfect cell's highest level, moved by HSE06's own step from its k-point to the true top, and the gap of 0.3 eV is HSE06's by our DFT code. These values leave out spin–orbit coupling, which narrows the ground state's gap by 0.14 eV. The step from the perfect cell's highest filled level to the valence-band top is 0.42 eV, by two HSE06 runs in our DFT code on r²SCAN's structures: the perfect supercell at its one k-point, and the crystal's own cell on a k-mesh. Having only one k-point shifts that level, usually downwards through the exact exchange, and counting the step from it cancels that error.", "As the Fermi level rises through the gap, the defect's charge goes from 0 to −1, then −2. (0/−1) is shallow: no deeper state of its hole was found, and a hydrogen-like model with a calculated band mass of 0.82 free-electron masses binds it by roughly 0.028 eV. (−1/−2) is shallow: no deeper state of its hole was found, and a hydrogen-like model with a calculated band mass of 0.82 free-electron masses binds it by roughly 0.11 eV. No positive state was found to be stable in the gap (though the crossing (+1/−2) lies only 0.05 eV inside the valence band).", "Counting from the valence-band top, the study from r²SCAN's energies, in the same gap, has (0/−1) shallow, about 0.028 eV from the valence-band top by a hydrogen-like model; (−1/−2) shallow, about 0.11 eV from the valence-band top by a hydrogen-like model.", "At a charge of −2, it has 3 Sn at 2.74 Å and 3 Au at 2.83 Å, where Sc had 4 Au at 2.80 Å and 6 Sn at 3.23 Å (of which 1 Au is now 4.47 Å away and 3 Sn are now 4.28 Å away), and lies 1.6 Å off the site."]}, "run_times": {"this_property": ["Our DFT code, r²SCAN single point (3 atoms, 5×5×5 k-mesh): 7 s on 4 vCPUs (AMD EPYC).", "Our DFT code, HSE06 single point with band energies (3 atoms, 6×6×6 k-mesh, bands at 1 k-point): 11 s on 16 vCPUs (AMD EPYC).", "Our DFT code, r²SCAN single point with band energies (3 atoms, 7×7×7 k-mesh, bands at 4 k-points): 8 s on 4 vCPUs (AMD EPYC).", "Our DFT code, r²SCAN DFPT Γ-point phonons, permittivity and Born charges with their ground state (3 atoms, 7×7×7 k-mesh, further k-points of its own for the field's response): 19 s on 4 vCPUs (AMD EPYC).", "pydefect, finite-size charge corrections, 30 runs: 2 to 3 s each on 4 vCPUs (AMD EPYC), summing to 70 s.", "Our DFT code, HSE06 single point of the perfect supercell for the step to the valence-band top (48 atoms, 1 k-point): 29 s on 16 vCPUs (Intel Xeon).", "Our DFT code, HSE06 single point with band edges for the step to the valence-band top (3 atoms, 392 k-points): 18 s on 16 vCPUs (Intel Xeon).", "Its runs, timed or not, include those on the perfect crystal, and the semilocal search for the defect's structures."]}}